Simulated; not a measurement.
{"formula": "BaIn2O4", "space_group": "P2_1/m", "property": "point defect", "of": {"defect": "In vacancy", "site": ["In", "2e", 0.8442, 0.25, 0.8883]}, "method": {"name": "HSE06 supercell at one k-point, with the atoms held where r²SCAN left them after a search in PBEsol, and corrected for its size", "program": "VASP 6.6.1, with our DFT code for the band gap and the permittivities, and pydefect 0.10.1 for the correction"}, "notes": ["Only the nearest neighbours are listed, so longer bonds may be left out.", "The remaining notes are on the crystal's structure and ground state.", "The gap in r²SCAN is typically 20 to 30% too narrow, by our tests."], "caution": "Some of these results are doubtful; see the notes after them.", "values": {"host_band_gap_eV": 3.7, "stable_charges": null, "transition_levels": [{"charges": "+3/+2", "above_valence_band_eV": 0.5, "below_conduction_band_eV": 3.21}, {"charges": "+2/+1", "above_valence_band_eV": 0.53, "below_conduction_band_eV": 3.17}, {"charges": "+1/0", "above_valence_band_eV": 0.84, "below_conduction_band_eV": 2.86}, {"charges": "0/-2", "above_valence_band_eV": null, "below_conduction_band_eV": null}, {"charges": "-2/-3", "above_valence_band_eV": 1.84, "below_conduction_band_eV": 1.86}]}, "structure": {"cell": {"a": 6.379, "b": 4.352, "c": 8.09, "beta": 101.19}, "sites": [["Ba", "2e", 0.2315, 0.25, 0.4267], ["In", "2e", 0.3457, 0.25, 0.8684], ["In", "2e", 0.8442, 0.25, 0.8883], ["O", "2e", 0.0396, 0.25, 0.6946], ["O", "2e", 0.1454, 0.25, 0.0702], ["O", "2e", 0.5593, 0.25, 0.6895], ["O", "2e", 0.6376, 0.25, 0.0693]], "relaxed_in": "r²SCAN", "starting_structure": "a calculated one from the Open Quantum Materials Database"}, "ground_state": {"method": "r²SCAN", "program": "our DFT code", "energy_above_hull_meV_per_atom": 0, "magnetic_order": "none"}, "notes_on_the_results": {"notes": ["Charges from +3 to −3 were calculated, in a supercell of 70 atoms whose images lie 10.2 Å apart. There, at one mean-value k-point, away from Γ, VASP relaxed 69 defect structures with PBEsol, and then, with r²SCAN, the best at each charge that the defect held. A relaxation stops, often at its first step in the second functional, once it is predicted to gain under 4 meV more in the first or 8 meV in the second, and that gain is counted. One that runs out of steps may have up to 50 meV left. The size correction (after Kumagai and Oba) uses a static permittivity of 10.5 to 13.6 by axis. Of two sites it is on the one that is lowest at a charge of −3, by 0.94 eV in PBEsol. Its other charges were started only there, and on another site its levels may differ.", "VASP then ran HSE06 on seven of the defect's structures and on the perfect cell, with the atoms held. Those are the states that were stable in r²SCAN or might become so, and the hybrid hasn't tested any other charge. The valence-band top is the perfect cell's highest level, moved by r²SCAN's step from its k-point to the true top, and the gap of 3.7 eV is HSE06's by our DFT code.", "At a charge of −1 its lowest structure was run only without spin, between two states that have spin. So a lower state there may have been missed, and the level that skips it isn't settled.", "A hybrid can put a charge's structures and spins in another order than r²SCAN does, and tends to favour bonds between anions. So any other one that r²SCAN had relaxed was to be repeated too, if by r²SCAN's differences of energy it would come within 0.2 eV of being stable in HSE06, or within 0.8 eV where it has more such bonds than r²SCAN's choice. That added two runs, at a charge of +1 and −1. For the charge of +1, a state with one more such bond and no unpaired electron lies 0.32 eV below the first one that HSE06 ran, and takes its place. r²SCAN had put it about as low as its own choice. For the charge of −1, a state with one more such bond and no unpaired electron lies 0.47 eV below the first one that HSE06 ran, and takes its place. r²SCAN had put it about as low as its own choice.", "As the Fermi level rises through the gap, the defect's charge seems to go from +3 to +2, then +1, then 0, then −2, then −3. (+3/+2) lies 0.50 eV above the valence-band top and 3.21 eV below the conduction-band bottom. (+2/+1) lies 0.53 eV above the valence-band top and 3.17 eV below the conduction-band bottom. (+1/0) lies 0.84 eV above the valence-band top and 2.86 eV below the conduction-band bottom. (0/−2) isn't settled, and came out 1.61 eV above the valence-band top and 2.09 eV below the conduction-band bottom. It takes more than one electron at once (negative U), and there the charge −1 lies 0.15 eV higher. (−2/−3) lies 1.84 eV above the valence-band top and 1.86 eV below the conduction-band bottom.", "Counting from the valence-band top, the study from r²SCAN's energies, in the same gap, has (+3/+2) at 0.18 eV; (+2/+1) at 0.63 eV; (+1/0) at 0.86 eV; (0/−2) at 1.46 eV; (−2/−3) at 1.82 eV.", "At a charge of −3, its 6 nearest O (at first 2.15 to 2.20 Å away) move by 0.1 to 0.3 Å outwards. At a charge of −2, with one unpaired electron and 87% of the atoms' spin on one O, its 6 nearest O (at first 2.15 to 2.20 Å away) move about 0.2 Å outwards. At a charge of 0, with one unpaired electron and 96% of the atoms' spin on two O, one O atom nearby moves 1.0 Å, and then has 1 O at 1.36 Å, while one other O atom moves 1.0 Å. At a charge of +1, one O atom nearby moves 1.9 Å, into the empty site, and then has 2 O at 1.49 Å. At a charge of +2, with one unpaired electron and 74% of the atoms' spin on one O, one O atom nearby moves 2.2 Å, into the empty site, and then has 2 O at 1.46 Å. At a charge of +3, one O atom nearby moves 2.1 Å, into the empty site, and then has 2 O at 1.44 to 1.47 Å, while one other O atom moves 1.6 Å, and 4 atoms have between them formed 3 O–O bonds of 1.44 to 1.47 Å.", "At a charge of 0, HSE06 leaves a force of 2.0 eV/Å, net of any in the perfect cell, on an atom, so that state might gain up to some tenths of an eV by relaxing.", "At a charge of +1 at least one starting structure didn't settle, or rearranged the whole cell, and is left out. At a charge of −1 or above, the vacancy's holes can bond the anions around it in many ways. So further starting structures brought those anions together, or moved one towards the empty site. The most promising new structures, if any, were also relaxed in r²SCAN, and count where it finds them clearly lower. A still lower one isn't ruled out.", "The charge +2 is stable by only 0.02 eV, which is within this method's error, so it may not be stable at all. In the study in r²SCAN, the last hole at a charge of +3 is bound hardly more deeply, if at all, than one that traps itself in the perfect crystal, which gains 0.34 eV with its self-interaction avoided. So it may belong or pass to the host, and that charge may not be stable. HSE06 often makes so wide a gap too narrow, by a few tenths of an eV or, in the widest, by over 2 eV, so levels may lie further from one edge or both than is given, and one just inside the true gap may be missed."], "on_the_method": {"known_error": "This sort of defect wasn't checked systematically, but donors' levels deeper than 0.1 eV were 0.3 eV from measured ones on average, and anion vacancies' 0.5 eV."}}, "run_times": {"this_property": ["Our DFT code, r²SCAN single point (14 atoms, 48 k-points): 9 s on 4 vCPUs (AMD EPYC).", "Our DFT code, HSE06 single point with band energies (14 atoms, 50 k-points, bands at 1 k-point): 73 s on 16 vCPUs (AMD EPYC).", "Our DFT code, r²SCAN single point with band energies (14 atoms, 80 k-points, bands at 4 k-points): 11 s on 4 vCPUs (AMD EPYC).", "Our DFT code, r²SCAN DFPT Γ-point phonons, permittivity and Born charges with their ground state (14 atoms, 72 k-points, further k-points of its own for the field's response): 38 s on 16 vCPUs (AMD EPYC).", "pydefect, finite-size charge corrections, 84 runs: 2 to 3 s each on 4 vCPUs, summing to 3.2 min.", "Its runs, timed or not, include those on the perfect crystal, and the semilocal search for the defect's structures."]}}